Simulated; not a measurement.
{"formula": "NiAlCrO4", "space_group": "P4_1", "property": "phonon spectrum", "method": {"name": "harmonic phonons by finite displacements in r²SCAN+U", "program": "The DFT code for the forces and phonopy 4.13 for the interpolation, with our own scripts for the force constants and sums", "known_error": "In our tests of r²SCAN on magnetic insulators, mostly with a U, the highest optical frequency at Γ, without any longitudinal shift, was typically 1% from the measured one and at worst 35% (17 crystals), and the entropy, which lacks the spins' part, up to 22% too low (4)."}, "notes": ["The force constants are from frozen waves at 6 distinct wavevectors, on a superlattice that is at least 11 Å across.", "The LO–TO splitting is from Born charges and ε∞ found by perturbation theory with PBEsol+U, on the crystal as relaxed in PBEsol+U, with a U of 2.8 eV on Cr and 6.2 eV on Ni, so the longitudinal modes and the highest frequency are less sure than the rest.", "The optical frequencies at Γ are without the shift of the longitudinal modes.", "The sums over the modes are given whether or not the crystal survives to each temperature, and leave out anharmonicity, thermal expansion and the spins' part.", "The forces are those of its calculated ferrimagnetic order at 0 K.", "An instability between the calculated wavevectors could be missed, as could a weak one to a uniform strain.", "The Debye temperature is that of a Debye spectrum with the same mean frequency, and can lie far from the usual one, which rests on the sound waves.", "The dispersion's lines are in the reciprocal axes of the conventional cell, and run from Γ up to the wave that doubles the primitive cell. A point with * is interpolated, which is least sure for the lowest branches, and can make a real mode imaginary. At ζ = 0 the longitudinal modes have their shift for that direction.", "The remaining notes are on the crystal's structure and ground state.", "In our tests on oxides, the gap in r²SCAN with a U missed measured ones by 0.5 eV on average, and was about as often too wide as too narrow.", "r²SCAN+U can choose the wrong magnetic order, or give one to a crystal that really has none.", "With a U, an order of the d orbitals can distort a crystal far more than it really does."], "caution": "Some of these results are doubtful; see the notes after them.", "structure": {"cell": {"a": 5.771, "c": 8.297}, "sites": [["Ni", "4a", 0.2389, 0.2565, 0], ["Al", "4a", 0.2579, 0.5101, 0.3772], ["Cr", "4a", 0.0104, 0.7411, 0.1193], ["O", "4a", 0.0277, 0.2689, 0.3805], ["O", "4a", 0.035, 0.7528, 0.3581], ["O", "4a", 0.2487, 0.4871, 0.6084], ["O", "4a", 0.2729, 0.5197, 0.1481]], "relaxed_in": "r²SCAN+U (U = 2.4 eV on Ni and 1 eV on Cr)", "starting_structure": "a calculated one from the Open Quantum Materials Database"}, "values": {"has_imaginary_modes": false, "highest_frequency_cm-1": 743, "optical_frequencies_at_gamma_cm-1": [101, 147, 150, 160, 190, 190, 201, 202, 206, 206, 208, 213, 213, 223, 223, 223, 224, 291, 291, 300, 310, 310, 318, 330, 338, 368, 368, 387, 388, 388, 404, 420, 423, 423, 427, 438, 438, 440, 445, 451, 451, 464, 465, 465, 469, 481, 485, 485, 490, 491, 499, 499, 501, 514, 514, 523, 537, 537, 545, 557, 574, 580, 585, 598, 600, 600, 600, 612, 614, 618, 621, 621, 623, 636, 636, 671, 671, 705, 705, 711, 727], "highest_longitudinal_frequency_at_gamma_cm-1": 738, "frequencies_at_zone_boundary_cm-1": {"Z": [82, 82, 91, 91, 151, 151, 163, 163, 177, 177, 201, 201, 210, 210, 216, 216, 233, 233, 234, 234, 256, 256, 268, 268, 330, 330, 358, 358, 381, 381, 390, 390, 402, 402, 423, 423, 423, 423, 433, 433, 438, 438, 459, 459, 460, 460, 475, 475, 479, 479, 489, 489, 493, 493, 512, 512, 530, 530, 533, 533, 550, 550, 556, 556, 575, 575, 586, 586, 600, 600, 614, 614, 629, 629, 630, 630, 651, 651, 702, 702, 719, 719, 724, 724], "X": [83, 101, 128, 129, 158, 160, 167, 173, 187, 190, 197, 199, 206, 209, 217, 223, 229, 233, 248, 253, 255, 269, 282, 284, 333, 336, 345, 363, 366, 372, 386, 390, 396, 407, 410, 413, 418, 420, 424, 428, 438, 441, 450, 459, 464, 469, 477, 477, 483, 487, 488, 491, 496, 505, 508, 515, 515, 529, 533, 535, 540, 544, 563, 565, 576, 580, 583, 589, 598, 599, 605, 611, 614, 618, 622, 633, 670, 674, 693, 702, 706, 720, 722, 740], "R": [101, 101, 110, 110, 149, 149, 155, 155, 187, 187, 206, 206, 209, 209, 216, 216, 222, 222, 274, 274, 295, 295, 308, 308, 313, 313, 338, 338, 346, 346, 392, 392, 405, 405, 410, 410, 417, 417, 431, 431, 443, 443, 456, 456, 466, 466, 471, 471, 482, 482, 491, 491, 502, 502, 508, 508, 524, 524, 540, 540, 548, 548, 556, 556, 568, 568, 588, 588, 597, 597, 605, 605, 615, 615, 626, 626, 672, 672, 694, 694, 717, 717, 742, 742], "M": [125, 125, 142, 145, 153, 153, 160, 163, 196, 196, 197, 200, 204, 204, 206, 209, 266, 272, 284, 284, 295, 295, 300, 314, 321, 327, 327, 327, 341, 341, 342, 361, 403, 403, 403, 418, 429, 429, 431, 433, 433, 444, 452, 452, 454, 466, 471, 471, 481, 490, 492, 492, 500, 500, 507, 507, 521, 521, 539, 542, 568, 571, 571, 581, 586, 594, 596, 596, 608, 608, 608, 611, 613, 620, 620, 620, 668, 674, 674, 682, 699, 709, 709, 713], "A": [143, 143, 145, 145, 161, 161, 164, 164, 193, 193, 194, 194, 217, 217, 223, 223, 233, 233, 252, 252, 288, 288, 290, 290, 333, 333, 347, 347, 349, 349, 393, 393, 400, 400, 402, 402, 416, 416, 435, 435, 438, 438, 453, 453, 463, 463, 475, 475, 480, 480, 491, 491, 494, 494, 501, 501, 529, 529, 534, 534, 568, 568, 571, 571, 588, 588, 588, 588, 602, 602, 610, 610, 616, 616, 627, 627, 679, 679, 687, 687, 704, 704, 712, 712]}, "dispersion_cm-1": {"(ζ, 0, 0)": {"ζ = 0": [0, 0, 0, 101, 147, 150, 160, 189, 190, 201, 202, 205, 208, 208, 213, 216, 223, 223, 224, 224, 291, 292, 300, 310, 311, 318, 330, 338, 368, 368, 387, 388, 388, 404, 421, 423, 423, 427, 438, 440, 441, 445, 451, 456, 464, 465, 465, 469, 481, 485, 490, 491, 499, 499, 501, 508, 514, 523, 533, 537, 545, 557, 561, 574, 580, 585, 598, 600, 601, 612, 614, 618, 619, 621, 623, 628, 636, 669, 671, 703, 705, 711, 727, 738], "ζ = 1/4*": [45, 67, 106, 122, 151, 152, 163, 180, 187, 194, 196, 202, 206, 215, 216, 220, 227, 227, 234, 248, 268, 272, 279, 287, 323, 334, 343, 360, 368, 371, 385, 389, 398, 405, 414, 420, 423, 425, 427, 430, 440, 444, 447, 458, 461, 463, 472, 475, 483, 484, 487, 491, 496, 504, 505, 510, 518, 529, 531, 534, 546, 556, 562, 567, 576, 577, 583, 593, 602, 604, 609, 617, 618, 622, 624, 632, 655, 669, 692, 700, 706, 710, 725, 740], "ζ = 1/2": [83, 101, 128, 129, 158, 160, 167, 173, 187, 190, 197, 199, 206, 209, 217, 223, 229, 233, 248, 253, 255, 269, 282, 284, 333, 336, 345, 363, 366, 372, 386, 390, 396, 407, 410, 413, 418, 420, 424, 428, 438, 441, 450, 459, 464, 469, 477, 477, 483, 487, 488, 491, 496, 505, 508, 515, 515, 529, 533, 535, 540, 544, 563, 565, 576, 580, 583, 589, 598, 599, 605, 611, 614, 618, 622, 633, 670, 674, 693, 702, 706, 720, 722, 740]}, "(ζ, ζ, 0)": {"ζ = 0": [0, 0, 0, 101, 147, 150, 160, 189, 190, 201, 202, 205, 208, 208, 213, 216, 223, 223, 224, 224, 291, 292, 300, 310, 311, 318, 330, 338, 368, 368, 387, 388, 388, 404, 421, 423, 423, 427, 438, 440, 441, 445, 451, 456, 464, 465, 465, 469, 481, 485, 490, 491, 499, 499, 501, 508, 514, 523, 533, 537, 545, 557, 561, 574, 580, 585, 598, 600, 601, 612, 614, 618, 619, 621, 623, 628, 636, 669, 671, 703, 705, 711, 727, 738], "ζ = 1/4*": [87, 91, 132, 143, 150, 156, 163, 173, 179, 189, 197, 201, 212, 215, 218, 222, 228, 236, 242, 250, 254, 264, 299, 308, 314, 324, 336, 362, 368, 372, 389, 392, 398, 399, 404, 416, 420, 425, 428, 435, 437, 446, 450, 456, 458, 466, 470, 473, 479, 486, 492, 493, 496, 506, 507, 510, 518, 523, 540, 542, 547, 550, 559, 574, 576, 583, 585, 591, 597, 602, 607, 612, 618, 626, 627, 634, 663, 679, 684, 700, 703, 708, 723, 725], "ζ = 1/2": [125, 125, 142, 145, 153, 153, 160, 163, 196, 196, 197, 200, 204, 204, 206, 209, 266, 272, 284, 284, 295, 295, 300, 314, 321, 327, 327, 327, 341, 341, 342, 361, 403, 403, 403, 418, 429, 429, 431, 433, 433, 444, 452, 452, 454, 466, 471, 471, 481, 490, 492, 492, 500, 500, 507, 507, 521, 521, 539, 542, 568, 571, 571, 581, 586, 594, 596, 596, 608, 608, 608, 611, 613, 620, 620, 620, 668, 674, 674, 682, 699, 709, 709, 713]}, "(0, 0, ζ)": {"ζ = 0": [0, 0, 0, 101, 147, 150, 161, 189, 189, 201, 202, 205, 205, 208, 213, 213, 223, 223, 224, 228, 291, 291, 300, 310, 310, 318, 330, 338, 368, 368, 387, 388, 388, 404, 421, 423, 423, 427, 438, 438, 440, 448, 451, 451, 464, 465, 465, 476, 481, 485, 485, 491, 493, 499, 499, 514, 514, 523, 537, 537, 545, 552, 567, 574, 585, 591, 599, 600, 601, 601, 612, 617, 618, 621, 621, 636, 636, 671, 671, 705, 705, 711, 726, 730], "ζ = 1/4*": [46, 47, 79, 100, 128, 151, 168, 180, 186, 201, 202, 205, 207, 208, 212, 216, 224, 226, 228, 231, 265, 273, 281, 291, 312, 340, 346, 350, 375, 376, 383, 389, 395, 410, 415, 421, 427, 429, 433, 437, 440, 441, 451, 456, 463, 465, 472, 475, 478, 481, 491, 491, 492, 492, 502, 518, 521, 521, 537, 543, 546, 548, 565, 568, 570, 584, 592, 596, 599, 604, 610, 620, 622, 624, 632, 633, 633, 661, 699, 700, 708, 714, 724, 730], "ζ = 1/2": [82, 82, 91, 91, 151, 151, 163, 163, 177, 177, 201, 201, 210, 210, 216, 216, 233, 233, 234, 234, 256, 256, 268, 268, 330, 330, 358, 358, 381, 381, 390, 390, 402, 402, 423, 423, 423, 423, 433, 433, 438, 438, 459, 459, 460, 460, 475, 475, 479, 479, 489, 489, 493, 493, 512, 512, 530, 530, 533, 533, 550, 550, 556, 556, 575, 575, 586, 586, 600, 600, 614, 614, 629, 629, 630, 630, 651, 651, 702, 702, 719, 719, 724, 724]}}, "density_of_states": {"bin_width_cm-1": 40, "percent_of_modes": [0, 1, 2, 4, 6, 8, 4, 3, 4, 5, 10, 9, 10, 7, 8, 8, 2, 5, 2]}, "mean_frequency_cm-1": 426, "mean_frequency_by_element_cm-1": {"Ni": 216, "Al": 421, "Cr": 334, "O": 503}, "debye_temperature_of_the_mean_frequency_K": 818, "widest_gap_cm-1": 0, "zero_point_energy_meV_per_atom": 79.3, "vibrational_free_energy_meV_per_atom": {"50 K": 79, "100 K": 79, "200 K": 73, "298 K": 62, "600 K": -6, "1000 K": -150}, "vibrational_entropy_J_per_K_mol_atoms": {"50 K": 0.4, "100 K": 2.2, "200 K": 8.0, "298 K": 14.0, "600 K": 28.3, "1000 K": 40.3}, "isochoric_heat_capacity_J_per_K_mol_atoms": {"50 K": 1.2, "100 K": 4.7, "200 K": 12.5, "298 K": 17.5, "600 K": 22.6, "1000 K": 24.1}, "isochoric_specific_heat_at_298_K_J_per_g_K": 0.606, "mean_on_site_force_constant_N_per_m": {"Ni": 197, "Al": 315, "Cr": 408, "O": 257}, "rms_displacement_along_one_axis_at_298_K_Å": {"Ni": 0.067, "Al": 0.061, "Cr": 0.056, "O": 0.066}, "rms_displacement_along_one_axis_at_0_K_Å": {"Ni": 0.039, "Al": 0.042, "Cr": 0.035, "O": 0.05}, "rms_displacement_by_axis_at_298_K_Å": {"Ni": {"c": 0.064, "perpendicular to c": 0.068}, "Al": {"c": 0.06, "perpendicular to c": 0.061}, "Cr": {"c": 0.056, "perpendicular to c": 0.057}, "O": {"c": 0.065, "perpendicular to c": 0.066}}}, "ground_state": {"method": "r²SCAN+U", "program": "dft", "energy_above_hull_meV_per_atom": 35, "magnetic_order": "ferrimagnetic"}, "notes_on_the_results": {"notes": ["The zone's boundary is listed only where a wave doubles the cell. The softest mode there has 31% of its kinetic energy on O, 30% on Ni, 27% on Cr and 12% on Al, and moves the atoms mostly perpendicular to c.", "The spectrum has no gap wider than 6 cm⁻¹.", "Its d or f orbitals are ordered, and how its modes split depends on which of their states the search found.", "The remaining notes are on the crystal's structure and ground state.", "The crystal's relaxation began in space group P4_122 with 28 atoms in the primitive cell, and didn't keep that symmetry."]}, "run_times": {"this_property": ["r²SCAN+U single point, 190 runs (spin-polarised): from 26 s (28 atoms, 64 k-points) to 4.4 min (56 atoms, 32 k-points) on 16 vCPUs, summing to 6.8 h.", "PBEsol+U single point, 2 runs (28 atoms, 36 k-points, spin-polarised): 28 to 34 s each on 4 vCPUs (Intel Xeon).", "PBEsol+U search for the lowest filling of the orbitals (28 atoms, 8 k-points, spin-polarised, light settings): 3.3 min on 4 vCPUs (Intel Xeon).", "PBEsol+U relaxation, 2 runs (28 atoms, spin-polarised): 34 s (150 k-points, 2 steps) and 48 s (36 k-points, 7 steps) on 16 vCPUs (Intel Xeon).", "PBEsol+U single point with band energies, 3 runs (28 atoms, 150 k-points, spin-polarised): from 13 s (bands at 11 k-points) to 68 s (bands at 54 k-points) on 16 vCPUs, summing to 2.3 min.", "PBEsol+U DFPT permittivity and Born charges with their ground state (28 atoms, 64 k-points, spin-polarised): 20 min on 16 vCPUs (Intel Xeon).", "phonopy, phonon spectrum and thermal properties from given force constants (28 atoms): 11 s on 4 vCPUs (Intel Xeon).", "phonopy, phonon density of states from given force constants (28 atoms): 2 s on 4 vCPUs (Intel Xeon).", "phonopy, phonon dispersion from given force constants (28 atoms): 2 s on 4 vCPUs (Intel Xeon).", "Together these used 116 vCPU-hours."]}}